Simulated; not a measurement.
{"material": "amorphous Ta₀.₇Mg₀.₃O₂.₀₅ on monolayer WSe₂", "family": "amorphous insulators on monolayer channels", "design": {"channel": "WSe2", "host": "Ta", "guest": "Mg", "share": 0.3, "nitrogen": 0}, "what": "one periodic stack of amorphous Ta₀.₇Mg₀.₃O₂.₀₅ and monolayer WSe₂, with two interfaces", "formula": "Mg12Ta28W12H8O86Se24", "method": "A stack is periodic, with one perfect trigonal prismatic sheet of 12 formula units between the two faces of a film of the insulator. The film was melted and quenched alone by the learned potential PET-MAD, with every mass set to 25 u, and four hydrogens on each face, which extra anions balance (two H₂O in an oxide). Restraints kept it within 21 Å, the anions apart, and each hydrogen on an anion near its face. That potential, with D3's dispersion, laid the sheet on the film and set the stack's height. Then r²SCAN+rVV10 relaxed its atoms for up to about eight steps at Γ, and r²SCAN at one other k-point lined up the sheet and the film's middle by the potentials at their atoms. The insulator's edges are medians over 6 cells of the glass alone, which PET-MAD quenched and r²SCAN relaxed. They are from PBE0 with 1/ε∞ of exact exchange, in one snapshot of PET-MAD's zero-point and 300 K vibrations. The sheet is cut from the 2H crystal, as r²SCAN+rVV10 relaxes that. Its edges are the free sheet's in HSE06, each moved as spin–orbit coupling moves r²SCAN's. The code is our DFT code, but for the crystal, the spin–orbit shifts and the glass's ε∞, which are VASP's.", "check_against_measurements": {"summary": "This method failed its check, against 20 barriers for holes by photoemission on MoS₂ and WS₂ of one or more layers. A change of insulator was 1.31 eV off (root mean square), where 0.5 was allowed and predicting no change gives 1.28. The values were 1.0 eV off, and the worst, one each of TiO₂ and ZnO, 2.5 eV. Three changes of channel on silica were 0.95 eV off, against 0.57. Six conduction edges by internal photoemission were from 0.4 eV too low to 1.4 eV too high. These figures are from before hydrogen was tethered to the anions in the melt. The channel's gap, which the barrier for electrons subtracts, is unchecked, as are the density, the permittivity and the bonds.", "properties": {}}, "caveats": ["The barriers rest on the dipoles of the film's faces, which the potential and the assumed amount of hydrogen set, and the standard errors leave that out. The potential feels no long-range field, and nothing keeps a film unpolarised. So a stack's barriers are for the film's middle, between faces whose own can differ by 2 eV. An insulator that is grown on a sheet may meet it quite differently, and its screening of the sheet's gap isn't included.", "A stack has a gap if r²SCAN gives it over 0.3 eV at its one k-point. The others are averaged in, and the mean is unsound if they are the majority.", "By our own rule, a cell is partly crystallised if its cations' strongest Bragg peak is over half a perfect crystal's. Glassy ones have 0.15 to 0.4 of it, and some lie between.", "The hybrid's gaps of these glasses can miss those of real films by about 2 eV either way. Silica's is 9.9 eV against a measured 8.9 (Afanas'ev and Stesmans, 2000).", "The quick quench leaves defects in some films, such as molecules of water, or silicon with under four anions."], "this_stack": {"electron_barrier_ev": 0.518, "hole_barrier_ev": 3.687, "r2scan_gap_at_one_k_point_ev": 1.705}, "mean_of_all_stacks": {"electron_barrier_ev": 0.788, "hole_barrier_ev": 3.415, "percent_with_a_gap": 100.0}, "partly_crystallised": false, "strongest_bragg_peak_of_the_cations": 0.229, "closest_pair_across_without_hydrogen": {"atoms": "Se–O", "angstrom": 2.78}, "hydrogens_on_no_anion": 0, "oxygens_with_two_or_more_hydrogens": 2, "quench_ps": 15.3, "structure_from_learned_potential": {"lattice_angstrom": [[11.424, 0.0, 0.0], [-5.712, 9.894, 0.0], [0.0, 0.0, 26.705]], "sites_fractional": [["W", 0.168, 0.6573, 0.0665], ["Se", 0.8354, 0.3233, 0.0043], ["Se", 0.8343, 0.3255, 0.1279], ["W", 0.3343, 0.9903, 0.0668], ["Se", 0.0021, 0.6582, 0.004], ["Se", 0.001, 0.6563, 0.1289], ["W", 0.1696, 0.157, 0.0676], ["Se", 0.8348, 0.8239, 0.0047], ["Se", 0.8341, 0.8227, 0.1296], ["W", 0.335, 0.4906, 0.0669], ["Se", 0.0025, 0.156, 0.0065], ["Se", 0.0017, 0.1571, 0.1291], ["W", 0.5, 0.8225, 0.0661], ["Se", 0.1681, 0.4898, 0.0044], ["Se", 0.1678, 0.4909, 0.1292], ["W", 0.501, 0.3239, 0.0668], ["Se", 0.1678, 0.9905, 0.0047], ["Se", 0.168, 0.9896, 0.1297], ["W", 0.6677, 0.6567, 0.0668], ["Se", 0.3343, 0.3236, 0.0047], ["Se", 0.3355, 0.3246, 0.1297], ["W", 0.8342, 0.9891, 0.0675], ["Se", 0.5014, 0.6562, 0.0041], ["Se", 0.5014, 0.6577, 0.1291], ["W", 0.6676, 0.1573, 0.0665], ["Se", 0.3342, 0.8241, 0.004], ["Se", 0.3346, 0.8236, 0.1289], ["W", 0.8348, 0.4916, 0.0659], ["Se", 0.501, 0.1571, 0.0044], ["Se", 0.5017, 0.1573, 0.1291], ["W", 0.0012, 0.8234, 0.067], ["Se", 0.6672, 0.4903, 0.004], ["Se", 0.6687, 0.4904, 0.1289], ["W", 0.002, 0.3244, 0.0671], ["Se", 0.6689, 0.9904, 0.0046], ["Se", 0.6655, 0.989, 0.128], ["Mg", 0.0746, 0.7447, 0.7446], ["O", 0.8324, 0.1753, 0.4093], ["O", 0.3921, 0.7438, 0.7548], ["Ta", 0.6123, 0.4271, 0.5812], ["O", 0.3246, 0.6616, 0.6398], ["O", 0.0557, 0.9207, 0.4414], ["Ta", 0.4197, 0.5602, 0.619], ["Mg", 0.8579, 0.682, 0.6599], ["O", 0.8676, 0.49, 0.3354], ["O", 0.0454, 0.4371, 0.3858], ["Ta", 0.7506, 0.1527, 0.6645], ["O", 0.8733, 0.2637, 0.7123], ["Ta", 0.4065, 0.1111, 0.6409], ["O", 0.0438, 0.521, 0.6084], ["O", 0.1275, 0.2569, 0.3957], ["O", 0.5588, 0.0657, 0.7612], ["Ta", 0.1628, 0.87, 0.3973], ["O", 0.2835, 0.8551, 0.4557], ["O", 0.9523, 0.5129, 0.5134], ["O", 0.0329, 0.6783, 0.4419], ["O", 0.8227, 0.1565, 0.2078], ["O", 0.1321, 0.4584, 0.4819], ["Ta", 0.9746, 0.11, 0.8421], ["O", 0.2549, 0.3954, 0.6081], ["O", 0.3534, 0.4913, 0.3681], ["O", 0.1242, 0.4567, 0.8589], ["O", 0.893, 0.7402, 0.7363], ["O", 0.7038, 0.295, 0.4091], ["Ta", 0.7898, 0.811, 0.5832], ["O", 0.2165, 0.2355, 0.5402], ["O", 0.2805, 0.8096, 0.3614], ["O", 0.3941, 0.5352, 0.693], ["O", 0.1423, 0.4581, 0.7467], ["O", 0.7596, 0.6582, 0.8125], ["O", 0.6638, 0.4605, 0.5091], ["O", 0.8428, 0.9241, 0.8456], ["Mg", 0.9581, 0.1086, 0.4203], ["O", 0.7575, 0.3904, 0.5901], ["O", 0.1661, 0.6914, 0.6945], ["O", 0.5831, 0.7206, 0.5913], ["Ta", 0.6864, 0.7677, 0.4081], ["O", 0.4766, 0.2643, 0.3294], ["O", 0.9974, 0.1056, 0.2752], ["O", 0.7313, 0.3389, 0.7835], ["O", 0.8169, 0.6738, 0.2638], ["Ta", 0.8416, 0.8478, 0.7778], ["O", 0.8177, 0.2203, 0.312], ["O", 0.5368, 0.7762, 0.3782], ["Ta", 0.2084, 0.4378, 0.4116], ["Mg", 0.0583, 0.2525, 0.7297], ["O", 0.0407, 0.3096, 0.5562], ["O", 0.5695, 0.4148, 0.7602], ["Ta", 0.2323, 0.4062, 0.5311], ["O", 0.5132, 0.1398, 0.4735], ["O", 0.6597, 0.5304, 0.3468], ["O", 0.4709, 0.4621, 0.545], ["O", 0.7832, 0.2092, 0.5071], ["O", 0.6786, 0.9767, 0.6795], ["Ta", 0.1735, 0.7253, 0.6194], ["Ta", 0.4234, 0.8429, 0.4035], ["O", 0.7764, 0.7765, 0.3476], ["Ta", 0.0498, 0.9739, 0.5071], ["O", 0.2447, 0.1308, 0.6392], ["Ta", 0.8255, 0.0913, 0.2669], ["Ta", 0.8486, 0.6466, 0.3272], ["Mg", 0.6778, 0.7328, 0.2795], ["O", 0.3278, 0.4272, 0.4673], ["O", 0.2382, 0.2477, 0.7432], ["O", 0.745, 0.6212, 0.5929], ["Ta", 0.9166, 0.3892, 0.5669], ["O", 0.6908, 0.837, 0.7568], ["O", 0.7242, 0.9184, 0.5436], ["Ta", 0.5361, 0.4984, 0.4734], ["O", 0.9011, 0.7955, 0.5268], ["O", 0.0413, 0.1971, 0.6609], ["O", 0.7015, 0.909, 0.2666], ["O", 0.1754, 0.9366, 0.7618], ["Ta", 0.541, 0.2145, 0.7666], ["O", 0.4871, 0.38, 0.4171], ["Ta", 0.1285, 0.1774, 0.6083], ["Mg", 0.9345, 0.3819, 0.7724], ["O", 0.1872, 0.7247, 0.5448], ["Mg", 0.4758, 0.1805, 0.3963], ["Ta", 0.6656, 0.131, 0.4534], ["O", 0.5649, 0.9201, 0.467], ["O", 0.7729, 0.5068, 0.6918], ["O", 0.8037, 0.9278, 0.4312], ["O", 0.9967, 0.027, 0.7688], ["O", 0.3174, 0.9252, 0.6298], ["O", 0.8255, 0.1961, 0.6004], ["O", 0.5039, 0.5485, 0.2828], ["O", 0.4807, 0.2285, 0.586], ["Ta", 0.1492, 0.6452, 0.4805], ["O", 0.4549, 0.8941, 0.5523], ["Ta", 0.4754, 0.4176, 0.3433], ["O", 0.8335, 0.8396, 0.6476], ["Ta", 0.858, 0.3328, 0.3685], ["O", 0.1477, 0.1271, 0.8474], ["O", 0.4247, 0.1902, 0.7089], ["O", 0.262, 0.2717, 0.3126], ["Mg", 0.4251, 0.3799, 0.7103], ["Mg", 0.8759, 0.1158, 0.5389], ["O", 0.9522, 0.5644, 0.7762], ["O", 0.358, 0.6055, 0.5483], ["O", 0.0241, 0.7883, 0.3472], ["Mg", 0.3686, 0.987, 0.5135], ["O", 0.9674, 0.2311, 0.7991], ["O", 0.9988, 0.1024, 0.4888], ["Ta", 0.5309, 0.801, 0.5289], ["O", 0.2102, 0.9993, 0.5313], ["O", 0.7181, 0.6285, 0.4399], ["O", 0.3955, 0.164, 0.8114], ["O", 0.5891, 0.1586, 0.659], ["O", 0.5302, 0.0287, 0.39], ["Mg", 0.5675, 0.9039, 0.7397], ["O", 0.2788, 0.0458, 0.3858], ["O", 0.5138, 0.4552, 0.6382], ["O", 0.2941, 0.652, 0.4361], ["O", 0.5524, 0.6795, 0.4736], ["Ta", 0.771, 0.5231, 0.7588], ["Ta", 0.2769, 0.6109, 0.7137], ["O", 0.9787, 0.0165, 0.5781], ["Mg", 0.8581, 0.6169, 0.4862], ["Ta", 0.2166, 0.1046, 0.7836], ["O", 0.0351, 0.7539, 0.6285], ["O", 0.9512, 0.1884, 0.9007], ["H", 0.0846, 0.1763, 0.2641], ["H", 0.4204, 0.5439, 0.2734], ["H", 0.2713, 0.1916, 0.3122], ["H", 0.1984, 0.256, 0.341], ["H", 0.9943, 0.2863, 0.9009], ["H", 0.6877, 0.6299, 0.8366], ["H", 0.158, 0.4602, 0.8252], ["H", 0.1856, 0.5432, 0.8733]]}, "structure_after_r2scan": {"lattice_angstrom": [[11.424, 0.0, 0.0], [-5.712, 9.894, 0.0], [0.0, 0.0, 26.705]], "sites_fractional": [["W", 0.1795, 0.6539, 0.0765], ["Se", 0.8468, 0.3204, 0.0139], ["Se", 0.8456, 0.3216, 0.1386], ["W", 0.3461, 0.9868, 0.0764], ["Se", 0.013, 0.6547, 0.0139], ["Se", 0.0125, 0.6536, 0.139], ["W", 0.1812, 0.154, 0.0765], ["Se", 0.8463, 0.821, 0.0142], ["Se", 0.846, 0.8208, 0.1396], ["W", 0.3464, 0.487, 0.0767], ["Se", 0.0138, 0.1538, 0.0149], ["Se", 0.0154, 0.1539, 0.1388], ["W", 0.5121, 0.8201, 0.0759], ["Se", 0.1794, 0.4866, 0.0143], ["Se", 0.1796, 0.4875, 0.1393], ["W", 0.5134, 0.321, 0.0765], ["Se", 0.1794, 0.9868, 0.0139], ["Se", 0.1801, 0.9871, 0.1391], ["W", 0.68, 0.654, 0.0766], ["Se", 0.3467, 0.3209, 0.0139], ["Se", 0.3469, 0.3206, 0.1392], ["W", 0.846, 0.9872, 0.0769], ["Se", 0.5128, 0.6531, 0.014], ["Se", 0.5133, 0.6548, 0.1391], ["W", 0.6797, 0.1537, 0.0764], ["Se", 0.3454, 0.8202, 0.0136], ["Se", 0.3463, 0.8205, 0.1389], ["W", 0.8461, 0.4876, 0.0761], ["Se", 0.5129, 0.1539, 0.0139], ["Se", 0.5132, 0.1538, 0.1389], ["W", 0.0127, 0.8207, 0.0767], ["Se", 0.6794, 0.4876, 0.0138], ["Se", 0.6799, 0.4872, 0.1391], ["W", 0.0129, 0.3205, 0.077], ["Se", 0.6801, 0.9872, 0.0137], ["Se", 0.6771, 0.9854, 0.1384], ["Mg", 0.0741, 0.7423, 0.7426], ["O", 0.8212, 0.1772, 0.4066], ["O", 0.388, 0.7417, 0.7507], ["Ta", 0.6115, 0.4292, 0.5786], ["O", 0.3187, 0.6598, 0.6346], ["O", 0.0707, 0.9434, 0.4367], ["Ta", 0.4168, 0.5599, 0.6144], ["Mg", 0.8629, 0.6869, 0.6537], ["O", 0.8428, 0.4989, 0.3432], ["O", 0.0351, 0.4406, 0.3835], ["Ta", 0.7438, 0.1679, 0.6658], ["O", 0.8738, 0.2583, 0.7134], ["Ta", 0.394, 0.1102, 0.6418], ["O", 0.0447, 0.5257, 0.6025], ["O", 0.1148, 0.256, 0.3966], ["O", 0.5664, 0.0578, 0.764], ["Ta", 0.1686, 0.8818, 0.3921], ["O", 0.28, 0.8616, 0.4506], ["O", 0.9474, 0.5165, 0.5088], ["O", 0.0279, 0.6887, 0.4385], ["O", 0.8488, 0.1488, 0.2154], ["O", 0.1249, 0.4596, 0.48], ["Ta", 0.9884, 0.1046, 0.8372], ["O", 0.2512, 0.393, 0.6033], ["O", 0.3369, 0.4863, 0.3631], ["O", 0.1014, 0.4645, 0.8492], ["O", 0.8986, 0.7402, 0.7274], ["O", 0.6904, 0.2932, 0.4101], ["Ta", 0.7891, 0.8163, 0.5787], ["O", 0.2044, 0.2297, 0.5339], ["O", 0.2821, 0.8142, 0.3577], ["O", 0.3951, 0.5423, 0.6882], ["O", 0.1404, 0.4574, 0.7407], ["O", 0.7542, 0.653, 0.7999], ["O", 0.6553, 0.4548, 0.5065], ["O", 0.8631, 0.9146, 0.8368], ["Mg", 0.9408, 0.1013, 0.4156], ["O", 0.7595, 0.3979, 0.5871], ["O", 0.1633, 0.6946, 0.6892], ["O", 0.5789, 0.7193, 0.5872], ["Ta", 0.6848, 0.7628, 0.4028], ["O", 0.508, 0.2943, 0.3262], ["O", 0.9812, 0.102, 0.2984], ["O", 0.7345, 0.3379, 0.7767], ["O", 0.8076, 0.6753, 0.2638], ["Ta", 0.8518, 0.8541, 0.7676], ["O", 0.7987, 0.2316, 0.3107], ["O", 0.5343, 0.7745, 0.3752], ["Ta", 0.1968, 0.4374, 0.4084], ["Mg", 0.0539, 0.2435, 0.7289], ["O", 0.0336, 0.306, 0.555], ["O", 0.5717, 0.4043, 0.747], ["Ta", 0.2261, 0.4051, 0.5268], ["O", 0.5039, 0.1364, 0.4722], ["O", 0.6447, 0.5761, 0.3493], ["O", 0.463, 0.4582, 0.5424], ["O", 0.778, 0.2134, 0.506], ["O", 0.6595, 0.9883, 0.6737], ["Ta", 0.1733, 0.7272, 0.6145], ["Ta", 0.4223, 0.8431, 0.4003], ["O", 0.8095, 0.8115, 0.3491], ["Ta", 0.0534, 0.9896, 0.5032], ["O", 0.2399, 0.1312, 0.6331], ["Ta", 0.8157, 0.0875, 0.2761], ["Ta", 0.8462, 0.6654, 0.3278], ["Mg", 0.6608, 0.726, 0.2705], ["O", 0.3217, 0.4298, 0.4636], ["O", 0.241, 0.2573, 0.7387], ["O", 0.7452, 0.626, 0.5865], ["Ta", 0.9135, 0.3912, 0.5625], ["O", 0.6988, 0.843, 0.7482], ["O", 0.7172, 0.9206, 0.5416], ["Ta", 0.5305, 0.4983, 0.4712], ["O", 0.9042, 0.8084, 0.5217], ["O", 0.038, 0.1985, 0.6582], ["O", 0.6883, 0.9062, 0.2721], ["O", 0.1627, 0.9282, 0.7643], ["Ta", 0.5507, 0.2063, 0.756], ["O", 0.4827, 0.3846, 0.4138], ["Ta", 0.1213, 0.1812, 0.6049], ["Mg", 0.9451, 0.3859, 0.7758], ["O", 0.1862, 0.7295, 0.5392], ["Mg", 0.4815, 0.1883, 0.3907], ["Ta", 0.6572, 0.1303, 0.4526], ["O", 0.5572, 0.9197, 0.4645], ["O", 0.7851, 0.5094, 0.6832], ["O", 0.7863, 0.9217, 0.4309], ["O", 0.9969, 0.0362, 0.7581], ["O", 0.3202, 0.9293, 0.6269], ["O", 0.8166, 0.2056, 0.6011], ["O", 0.4921, 0.5362, 0.275], ["O", 0.49, 0.2306, 0.5892], ["Ta", 0.1409, 0.6485, 0.4757], ["O", 0.4485, 0.8902, 0.5497], ["Ta", 0.471, 0.426, 0.3399], ["O", 0.8303, 0.842, 0.6434], ["Ta", 0.8445, 0.3383, 0.3677], ["O", 0.1654, 0.1339, 0.8374], ["O", 0.3766, 0.1434, 0.7121], ["O", 0.2645, 0.2519, 0.3222], ["Mg", 0.421, 0.3908, 0.7088], ["Mg", 0.8674, 0.1164, 0.5372], ["O", 0.9516, 0.5623, 0.7716], ["O", 0.3524, 0.603, 0.5448], ["O", 0.0321, 0.7931, 0.342], ["Mg", 0.3602, 0.982, 0.512], ["O", 0.9728, 0.2306, 0.8001], ["O", 0.9828, 0.1031, 0.4846], ["Ta", 0.5254, 0.7991, 0.5257], ["O", 0.2068, 0.0009, 0.5298], ["O", 0.7158, 0.6317, 0.4415], ["O", 0.4124, 0.1702, 0.8042], ["O", 0.589, 0.1951, 0.6761], ["O", 0.5269, 0.0295, 0.3875], ["Mg", 0.5672, 0.8994, 0.737], ["O", 0.2841, 0.0557, 0.3744], ["O", 0.5122, 0.4585, 0.6347], ["O", 0.2863, 0.6537, 0.4327], ["O", 0.5431, 0.6768, 0.4709], ["Ta", 0.7727, 0.5198, 0.7506], ["Ta", 0.2725, 0.6114, 0.7088], ["O", 0.972, 0.0207, 0.5745], ["Mg", 0.8547, 0.623, 0.4854], ["Ta", 0.2379, 0.111, 0.7744], ["O", 0.0375, 0.7601, 0.6208], ["O", 0.9609, 0.1561, 0.9011], ["H", 0.0621, 0.1426, 0.2783], ["H", 0.4104, 0.511, 0.2566], ["H", 0.2704, 0.1701, 0.3289], ["H", 0.194, 0.2464, 0.3456], ["H", 0.9756, 0.2443, 0.9103], ["H", 0.6908, 0.6268, 0.8271], ["H", 0.1688, 0.4711, 0.8253], ["H", 0.1484, 0.5464, 0.8687]]}, "definitions": "The barrier for holes is the channel's valence edge less the insulator's, and that for electrons is the insulator's conduction edge less the channel's. By our own rule, the glass's valence edge passes over one filled level for every 20 anions, which in oxides usually puts it 0.2 to 0.7 eV under the highest, and with nitrogen can put it further. Its conduction edge passes over up to as many empty levels that are spread over fewer than ten atoms.", "run_times": ["r²SCAN and HSE06 on the channel in our DFT code, 2 runs (3 to 12 atoms): 24 to 45 s each on 16 vCPUs (AMD EPYC, Intel Xeon).", "melt, quench and vibrations of the glass with PET-MAD, 6 runs (104 atoms): 2,149 to 2,491 s each on 4 vCPUs (AMD EPYC).", "r²SCAN relaxation of the glass in our DFT code, 6 runs (104 atoms): 191 to 600 s each on 16 vCPUs (AMD EPYC, Intel Xeon).", "levels of the glass in our DFT code, once with HSE06 and twice with dielectric-dependent PBE0, 6 runs (104 atoms): 211 to 455 s each on 16 vCPUs (AMD EPYC, Intel Xeon).", "melt and quench of the film with PET-MAD, 16 runs (134 atoms): 938 to 2,247 s each on 4 vCPUs (AMD EPYC, Intel Xeon).", "relaxation of the sheet on the film with PET-MAD and D3, 16 runs (170 atoms): 313 to 1,190 s each on 4 vCPUs (AMD EPYC, Intel Xeon).", "r²SCAN+rVV10 relaxation of the stack in our DFT code, 16 runs (170 atoms): 83 to 154 s each on 16 vCPUs (AMD EPYC)."]}